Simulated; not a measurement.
{"title": "A matched pair for the selective deposition of HfO₂: HfCl₄, with EtOH as the inhibitor, on Cu(111) and on Al₂O₃", "precursor": "HfCl₄ [hafnium tetrachloride]", "inhibitor": "EtOH [ethanol]", "co-reactant": "H₂O [water]", "series": ["Selective deposition: HfCl₄ [hafnium tetrachloride], after each inhibitor, on two surfaces. The first is bare Cu(111), and the second is amorphous Al₂O₃ with 7.2 OH per nm²", "Selective deposition: HfCl₄ [hafnium tetrachloride], after EtOH [ethanol], on two surfaces. The first is bare Cu(111), and the second is each member in turn"], "method": "Plane-wave PAW DFT, on periodic slabs. Learned potentials quenched any glass and proposed the poses and paths, and r²SCAN+rVV10 refined the lowest, so it gives the structures, bond lengths and charges. The other functionals' energies are single points on those structures, with hybrids only where the slab has a gap. A lower pose or path may exist, and only a few sorts of first reaction were searched. On a layer those were up to three sorts at what is left of the surface, and one attack on the inhibitor.", "known_errors": "Such calculations failed our test of whether they predict a measured selectivity. A kinetic rule, which we fixed beforehand, turned their energies into a call of growth on one surface, on the other, or with no selectivity. It was right for 22 of 50 published cases (44%), where always saying “no selectivity” is right for 25. Of the 25 selective cases it got 6 and had 3 backwards, and it called 9 of the other 25 selective. Where all the functionals agreed it was right for 19 of 38. On 24 further cases it got 11, as does that same guess. This tests the slabs, the energies and that rule together, and says nothing of any one energy's accuracy. The simpler comparisons of rates that are given here weren't tested themselves, and neither they nor the methods' agreement should be read as a forecast of whether or where a film grows. Each surface is one small, ideal patch, which is taken to stay as it is. A rate is that of the most reactive site that was found, however scarce, so a face with few such sites can seem as reactive as one with many. Steps, grain boundaries, dirt, later reactions, the precursor's decomposition in the gas and the growth of nuclei are left out, so a ratio of first steps' rates isn't a film's selectivity. This method's transition states missed our check against measurements: r²SCAN+rVV10 put 18 of 19, mostly of small molecules on silicon and metals, lower against the gas than experiments do, and was off by 0.38 eV on average (76% of their mean size, or 3.7 decades in a rate at 250 °C), and rev-vdW-DF2 by 0.30 eV (59%). A second check judged r²SCAN+rVV10's mean errors by pass marks that we fixed beforehand. Its measurements are mostly of small molecules, and its desorptions mostly of weakly bound ones, near 200 K. The 55 free-energy barriers to desorption from metals were 22% off, mostly too high, which passes, but is no better than guessing one value for all (rev-vdW-DF2 was 30% off, mostly too low, and misses). Without Au and Ag r²SCAN+rVV10's error is 32%, which would miss. The 31 on bare oxides and graphite were 18% off, which passes (rev-vdW-DF2 was 29% off, and misses). The 20 prefactors of desorption were 1.5 decades off, mostly too high, which only just passes, but is no better than guessing one value for all. The 16 free-energy barriers to a first reaction on metals were 26% off, mostly too low, which misses (rev-vdW-DF2 was 26% off, mostly too low, and misses). The 14 free-energy barriers to a layer's decomposition on metals were 51% off, mostly too high, which misses, and is no better than guessing one value for all (rev-vdW-DF2 was 50% off, and misses). The worst was four times too high, in a perfect layer that left its fragments no free site, and 3 more layers gave no value. The 10 chances that a precursor reacts at a collision were 4.2 decades off, too high in 8, which misses, and is no better than guessing one value for all (rev-vdW-DF2 was 4.0 decades off, too high in 8, and misses). About half of those references are our estimates from the dose that saturates a face, whereas the calculation is for its best site. The 12 chances that H₂ or CH₄ reacts at a collision with a metal were 1.6 decades off, too high in 12, which passes (rev-vdW-DF2 was 1.0 decades off, too high in 10, and passes). The 43 full layers' densities were 27% off, which misses. On metals the outcome was right for 42 of 43 molecules that react on heating, and 18 of 27 that leave whole, which misses. Another 5 of its slowest cases hadn't ended. No rate was checked for a precursor of Mo, Ru or Hf, on a native oxide, or for any precursor on a layer. The Al₂O₃ slab isn't in its lowest form. The values here count from the slab as it was prepared, unless they say otherwise.", "definitions": "Energies are electronic ones, in eV, with no zero-point term. A binding energy, a top and a reaction energy count from the surface and the molecule apart, and are negative where they lie lower. A reaction's top is its highest saddle, or what stands in for one, and its products may lie higher still. Its barrier is that top above the whole molecule's bound state, as it's given. No barrier was searched between that state and the gas or a path's start, so the desorption barrier is taken as the binding's size. A reaction's values are those of the site where its path was followed, and its product may lie lower at another. A table of the fastest reaction's rates takes each method's own fastest at each temperature. But on a layer each reaction's way in from the gas was followed too, and gives the top where it's the harder step. A layer's loss counts from the intact layer, with any co-reactant apart. It's that of one of the better-held molecules, so a weaker one may go sooner, and the last ones later. A method that has no value for it is given r²SCAN+rVV10's in the fates. Those and the uptakes are a freshly dosed layer's, before any co-reactant. A star marks what is bound to the surface, and ·H a molecule or ligand that has taken up a hydrogen.", "rates": {"about": "Rates are by transition-state theory, from each named method's energies on r²SCAN+rVV10's structures, with a value for each temperature. The spread is the range of the methods' logarithms. rev-vdW-DF2 and optB88-vdW are close kin, so their agreement shows little. Gases are ideal, with their translation, rigid rotation, symmetry number and spin. Calculated vibrations are r²SCAN+rVV10's harmonic ones, of the whole molecule and of the surface's light atoms that it engages. A small imaginary one counts as real, and any under 50 cm⁻¹ is raised to that. Vibrations from the clean face are r²SCAN+rVV10's harmonic ones for the same sort of state without the inhibitor, so they leave out any entropy that crowding takes. Estimated vibrations come from a rule of ours, which turns a gas's rigid motions into soft vibrations and is fitted to calculated ones, so their prefactors are only typical ones. On 919 calculated states, most of them outside that fit, it misses the free energy's thermal part by 12% on average (about 13-fold in a rate at 280 °C), and by far more with bulky ligands, so it's shifted to match a like calculated state where there is one. Every site is taken to cover 0.2 nm², to match the calculated one, to ignore its neighbours and to trap each molecule that strikes it while it's empty. Desorption follows from that by detailed balance. “At once” marks a constant over kT/h, about 10¹³ s⁻¹, where this theory fails and no spread is given. A reaction's rate is how fast an unreacted site is converted for good, if that were its only reaction. A product can fall back until its by-product leaves, or until a further step uses it up, which is assumed to take a second. Only the time that a site spends unreacted is counted, so a rate can exceed that step's. A layer's group that leaves as a molecule counts as lost only once it's in the gas. An H atom that splits off an arriving molecule on a metal is assumed not to return. The rate includes the wait for a molecule, so it can't exceed the collisions, and methods that all reach that limit may still differ on the barrier. Tunnelling, other conformers and a weakly bound molecule's free gliding are left out, so the spread isn't the whole error. These are single steps on an ideal face, and not rates of growth.", "celsius": [150, 250, 350], "pressures_Pa": {"precursor": 10, "inhibitor": 100, "co-reactant": 100}}, "surfaces": {"Cu(111)": {"is": "bare Cu(111)", "work_function_eV": {"r²SCAN+rVV10": 4.93}}, "Al₂O₃": {"is": "amorphous Al₂O₃ with 7.2 OH per nm²", "note": "This is one patch of 1.1 nm² of one glass, whose sites differ from each other and from other patches'.", "slab's_band_edges_from_the_vacuum_eV": {"r²SCAN+rVV10": {"highest_filled": -6.72, "lowest_empty": -2.14}, "HSE06-D3(BJ)": {"highest_filled": -7.6, "lowest_empty": -1.92}}}}, "precursor_on_the_clean_surfaces": {"Cu(111)": {"cell": "0.88 nm², 64 atoms before the gas, 4×4 k-points and 510 eV", "whole_molecule": {"held_by": "4 bonds between its Hf and the face's Cu and 3 bonds between its Cl and the face's Cu", "shortest_distances_Å": {"its Hf to the face's Cu": 2.51, "its Cl to the face's Cu": 2.43}, "its_most_stretched_bond": "Hf–Cl, by 8%", "bader_charge_of_the_bound_molecule_e": -0.3, "binding_energy_eV": {"r²SCAN+rVV10": -1.24, "rev-vdW-DF2": -0.72, "optB88-vdW": -0.78, "spread": "0.52 eV (42%)"}, "vibrations": "calculated", "desorption": {"log10_prefactor_per_second_at_250_C": 16.5, "log10_rate_constant_per_second": {"r²SCAN+rVV10": [3.0, 5.6, 7.4], "rev-vdW-DF2": [9.2, 10.6, 11.6], "optB88-vdW": [8.5, 10.1, 11.1], "spread": [6.2, 5.0, 4.2]}}}, "fastest_reaction_by_r²SCAN+rVV10_at_250_C": {"equation": "HfCl₄ → HfCl₃* + Cl*", "doubts": ["Some of these results are doubtful; see the notes after them."], "sort": "scission of its Hf–Cl bond", "lengths_at_its_top_Å": {"Hf–Cl, parting": 2.95}, "bader_charge_of_the_gas's_atoms_at_its_end_e": -0.21, "reaction_energy_eV": {"r²SCAN+rVV10": -1.19, "rev-vdW-DF2": -0.71, "optB88-vdW": -0.77, "spread": "0.48 eV (40%)"}, "vibrations": "calculated", "log10_prefactor_per_second_at_250_C": 12.8, "notes_on_the_results": {"doubts": ["By r²SCAN+rVV10 at 250 °C its product mostly falls back, so its rate rests on the assumed further step, and would be higher if that is quicker, as when its parts move apart on the metal or one of them desorbs."]}}}, "Al₂O₃": {"doubts": ["Some of these results are doubtful; see the notes after them."], "whole_molecule": {"held_by": "3 bonds between its Hf and the face's O, 1 bond between its Cl and the face's Al and 2 hydrogen bonds between its Cl and the face's H", "shortest_distances_Å": {"its Hf to the face's O": 2.19, "its Cl to the face's Al": 2.37, "its Cl to the face's H": 2.22}, "its_most_stretched_bond": "Hf–Cl, by 13%", "bader_charge_of_the_bound_molecule_e": -0.18, "binding_energy_eV": {"r²SCAN+rVV10": -2.61, "rev-vdW-DF2": -2.15, "optB88-vdW": -2.37, "HSE06-D3(BJ)": -2.77, "ωB97M-V": -2.84, "spread": "0.69 eV (26%)"}, "vibrations": "calculated", "desorption": {"log10_prefactor_per_second_at_250_C": 18.3, "log10_rate_constant_per_second": {"r²SCAN+rVV10": [-11.1, -5.4, -1.6], "rev-vdW-DF2": [-5.6, -1.0, 2.0], "optB88-vdW": [-8.2, -3.1, 0.3], "HSE06-D3(BJ)": [-12.9, -6.9], "ωB97M-V": [-13.8, -7.7, -3.5]}}}, "fastest_reaction_by_r²SCAN+rVV10_at_250_C": {"equation": "O–H* + HfCl₄ → O–HfCl₃* + HCl", "doubts": ["Some of these results are doubtful; see the notes after them."], "sort": "exchange of its Cl with the face's O–H", "lengths_at_its_top_Å": {"O–H, parting": 3.24, "H–Cl, forming": 1.29, "Hf–O, forming": 2.02}, "reaction_energy_with_the_by_product_in_the_gas_eV": {"r²SCAN+rVV10": -1.43, "rev-vdW-DF2": -1.12, "optB88-vdW": -1.25, "HSE06-D3(BJ)": -1.62, "ωB97M-V": -1.66, "spread": "0.54 eV (38%)"}, "desorption_barrier_of_the_by_product_eV": {"r²SCAN+rVV10": 0.29, "rev-vdW-DF2": 0.22, "optB88-vdW": 0.28, "HSE06-D3(BJ)": 0.29, "ωB97M-V": 0.26, "spread": "0.07 eV (24%)"}, "vibrations": "calculated", "log10_prefactor_per_second_at_250_C": 14.3, "notes_on_the_results": {"doubts": ["Its saddle is very loose, or another motion's."]}}, "other_reactions": [{"equation": "HfCl₄ → HfCl₃* + Cl*", "doubts": ["Some of these results are doubtful; see the notes after them."], "r²SCAN+rVV10": {"reaction_energy_eV": -2.44}, "notes_on_the_results": {"doubts": ["At 250 °C its product mostly falls back.", "Its product is only a shoulder just past the saddle, and no settled form of it was found."]}}], "notes_on_the_results": {"doubts": ["One of the face's protons moved to, or well towards, another atom under the bound molecule. The binding includes that, and no barrier to it was searched for."]}}}, "inhibitor_on_the_clean_surfaces": {"Cu(111)": {"cell": "0.88 nm², 64 atoms before the gas, 4×4 k-points and 540 eV", "whole_molecule": {"held_by": "1 bond between its O and the face's Cu", "shortest_distances_Å": {"its O to the face's Cu": 2.19}, "bader_charge_of_the_bound_molecule_e": 0.0, "binding_energy_eV": {"r²SCAN+rVV10": -0.65, "rev-vdW-DF2": -0.46, "optB88-vdW": -0.53, "spread": "0.19 eV (29%)"}, "vibrations": "calculated", "desorption": {"log10_prefactor_per_second_at_250_C": 15.9, "log10_rate_constant_per_second": {"r²SCAN+rVV10": [9.3, 10.6, 11.4], "rev-vdW-DF2": [11.5, 12.3, 12.9], "optB88-vdW": [10.6, 11.7, 12.3], "spread": [2.2, 1.7, 1.5]}}}, "fastest_reaction_by_r²SCAN+rVV10_at_250_C": {"equation": "EtOH → OEt* + H*, by O–H scission", "doubts": ["Some of these results are doubtful; see the notes after them."], "sort": "scission of its O–H bond", "lengths_at_its_top_Å": {"O–H, parting": 1.39}, "bader_charge_of_the_gas's_atoms_at_its_end_e": -0.89, "reaction_energy_eV": {"r²SCAN+rVV10": -0.92, "rev-vdW-DF2": -0.46, "optB88-vdW": -0.5, "spread": "0.46 eV (50%)"}, "vibrations": "calculated", "log10_prefactor_per_second_at_250_C": 12.9, "notes_on_the_results": {"doubts": ["By r²SCAN+rVV10 at 250 °C its H could return within a second, so its rate holds only if that H is carried off.", "Its reaction energy is that of a lower form of the product, to which no way was calculated."]}}, "other_reactions": [{"equation": "EtOH → C₂H₅O* + H*, by C–H scission", "doubts": ["Some of these results are doubtful; see the notes after them."], "r²SCAN+rVV10": {"reaction_energy_eV": 0.14}, "notes_on_the_results": {"doubts": ["Its reaction energy is that of a lower form of the product, to which no way was calculated."]}}]}, "Al₂O₃": {"whole_molecule": {"held_by": "1 bond between its O and the face's Al", "shortest_distances_Å": {"its O to the face's Al": 1.98}, "bader_charge_of_the_bound_molecule_e": 0.0, "binding_energy_eV": {"r²SCAN+rVV10": -1.18, "rev-vdW-DF2": -1.04, "optB88-vdW": -1.17, "HSE06-D3(BJ)": -1.09, "ωB97M-V": -1.19, "spread": "0.15 eV (13%)"}, "vibrations": "calculated", "desorption": {"log10_prefactor_per_second_at_250_C": 17.2, "log10_rate_constant_per_second": {"r²SCAN+rVV10": [4.7, 7.1, 8.7], "rev-vdW-DF2": [6.4, 8.5, 9.9], "optB88-vdW": [4.7, 7.2, 8.8], "HSE06-D3(BJ)": [5.7, 7.9, 9.4], "ωB97M-V": [4.5, 6.9, 8.6], "spread": [1.9, 1.6, 1.3]}}}, "fastest_reaction_by_r²SCAN+rVV10_at_250_C": {"equation": "OH* + EtOH → OEt* + H₂O", "sort": "condensation of its O–H with the face's O–H group", "lengths_at_its_top_Å": {"O–H, parting": 1.15, "H–O, forming": 1.29, "Al–O, forming": 1.87}, "desorption_barrier_of_the_by_product_eV": {"r²SCAN+rVV10": 0.51, "rev-vdW-DF2": 0.41, "optB88-vdW": 0.46, "HSE06-D3(BJ)": 0.42, "ωB97M-V": 0.49, "spread": "0.10 eV (20%)"}, "vibrations": "calculated", "log10_prefactor_per_second_at_250_C": 12.7}, "other_reactions": [{"equation": "EtOH → OEt* + H*, by O–H scission", "doubts": ["Some of these results are doubtful; see the notes after them."], "r²SCAN+rVV10": {"reaction_energy_eV": -0.61}, "notes_on_the_results": {"doubts": ["At 250 °C its product mostly falls back.", "Its product is only a shoulder just past the saddle, and no settled form of it was found."]}}]}}, "inhibitor_layers": {"Cu(111)": {"form": "a layer of C₂H₅O from EtOH, held by O–Cu bonds (EtOH → C₂H₅O* + ½ H₂)", "molecules_in_the_cell": 7, "molecules_per_nm2": 4.7, "height_Å": 4.3, "bonds_to_the_face": {"O–Cu": {"for_each_molecule": 3.0, "mean_Å": 2.03}}, "share_of_the_face_hidden_from_above": 0.85, "widest_opening_from_above_Å": 1.5, "energy_of_adding_the_first_eV": {"r²SCAN+rVV10": -0.61, "rev-vdW-DF2": -0.32, "optB88-vdW": -0.41, "spread": "0.29 eV (48%)"}, "loss_by_heat": {"equation": "C₂H₅O* → C₂H₄O + H*", "reaction_energy_with_the_by_product_in_the_gas_eV": {"r²SCAN+rVV10": 1.18, "rev-vdW-DF2": 0.93, "optB88-vdW": 1.08, "spread": "0.25 eV (21%)"}, "vibrations": "calculated", "log10_rate_per_molecule_per_second": {"r²SCAN+rVV10": [2.8, 4.9, 6.3], "rev-vdW-DF2": [3.7, 5.6, 6.9], "optB88-vdW": [3.3, 5.3, 6.6], "spread": [0.9, 0.7, 0.6]}}, "loss_by_H₂O": {"equation": "C₂H₅O* + H₂O → EtOH + OH*", "doubts": ["Some of these results are doubtful; see the notes after them."], "reaction_energy_with_the_by_product_in_the_gas_eV": {"r²SCAN+rVV10": 0.48, "rev-vdW-DF2": 0.4, "optB88-vdW": 0.47, "spread": "0.08 eV (17%)"}, "vibrations": "calculated", "log10_rate_per_molecule_per_second": {"r²SCAN+rVV10": [1.3, 2.4], "rev-vdW-DF2": [2.3, 3.0, 3.1], "optB88-vdW": [1.5, 3.1]}, "notes_on_the_results": {"doubts": ["This is of H₂O's binding. The face has rearranged under the bound molecule, in that 2 of its Cu–O bonds parted. The binding includes that, and no barrier to it was searched for."]}}}, "Al₂O₃": {"form": "a layer of C₂H₅O from EtOH, held by O–Al bonds, in place of some of the face's OH (EtOH + OH* → C₂H₅O* + H₂O)", "molecules_in_the_cell": 6, "molecules_per_nm2": 5.4, "bonds_to_the_face": {"O–Al": {"for_each_molecule": 1.5, "mean_Å": 1.82}}, "hydrogen_bonds": {"the face's O–H to its O": {"for_each_molecule": 0.3, "mean_Å": 2.09}}, "share_of_the_face_hidden_from_above": 0.85, "widest_opening_from_above_Å": 1.3, "widest_opening_with_one_missing_Å": 3.6, "face's_protons_left_in_the_cell": {"O–H": 2}, "energy_of_adding_the_first_eV": {"r²SCAN+rVV10": -0.21, "rev-vdW-DF2": -0.22, "optB88-vdW": -0.29, "HSE06-D3(BJ)": -0.25, "ωB97M-V": -0.25, "spread": "0.08 eV (38%)"}, "loss_by_heat": {"equation": "C₂H₅O* + H* → EtOH", "doubts": ["Some of these results are doubtful; see the notes after them."], "reaction_energy_with_the_by_product_in_the_gas_eV": {"r²SCAN+rVV10": 0.92, "rev-vdW-DF2": 0.75, "optB88-vdW": 0.88, "HSE06-D3(BJ)": 0.94, "ωB97M-V": 0.9, "spread": "0.19 eV (21%)"}, "vibrations": "calculated", "log10_rate_per_molecule_per_second": {"r²SCAN+rVV10": [7.3, 9.1, 10.3], "rev-vdW-DF2": [9.2, 10.6, 11.3], "optB88-vdW": [7.6, 9.3, 10.5], "HSE06-D3(BJ)": [7.1, 9.0, 10.2], "ωB97M-V": [7.3, 9.1, 10.1], "spread": [2.1, 1.6, 1.2]}, "notes_on_the_results": {"doubts": ["The step C₂H₅O* + H* → EtOH uses up a cell's 2 remaining acidic H, so by itself it can take at most 2 of its 6 molecules, and only thins the layer.", "The layer is crowded, in that its weakest molecule gains 0.3 eV less than a lone one in r²SCAN+rVV10. Any one molecule's loss can relieve that, so a fast loss may only thin the layer."]}}, "loss_by_H₂O": {"equation": "C₂H₅O* + H₂O → EtOH + OH*", "doubts": ["Some of these results are doubtful; see the notes after them."], "reaction_energy_with_the_by_product_in_the_gas_eV": {"r²SCAN+rVV10": 0.17, "rev-vdW-DF2": 0.16, "optB88-vdW": 0.25, "HSE06-D3(BJ)": 0.19, "ωB97M-V": 0.21, "spread": "0.09 eV (53%)"}, "vibrations": "calculated", "log10_rate_per_molecule_per_second": {"r²SCAN+rVV10": [2.3, 2.2, 2.1], "rev-vdW-DF2": [1.0, 1.1, 1.2], "optB88-vdW": [1.4, 1.4, 1.5], "HSE06-D3(BJ)": [0.4, 0.7, 0.9], "ωB97M-V": [0.8, 1.0, 1.1], "spread": [1.9, 1.5, 1.2]}, "notes_on_the_results": {"doubts": ["The layer is crowded, in that its weakest molecule gains 0.3 eV less than a lone one in r²SCAN+rVV10. Any one molecule's loss can relieve that, so a fast loss may only thin the layer."]}}}}, "precursor_on_a_full_layer": {"Cu(111)": {"note": "These take the layer as given, though r²SCAN+rVV10 doesn't show it to stay at 150 or 250 or 350 °C.", "cell": "1.48 nm², with 164 atoms in the slab and its layer, 2×2 k-points and a cutoff of 540 eV", "whole_molecule": {"held_by": "no bond or hydrogen bond, going by distances", "shortest_distances_Å": {"its Hf to an inhibitor's H": 3.22}, "height_of_its_Hf_above_the_undisturbed_layer's_highest_heavy_atom_Å": 3.3, "bader_charge_of_the_bound_molecule_e": 0.0, "binding_energy_eV": {"r²SCAN+rVV10": -0.37, "rev-vdW-DF2": -0.31, "optB88-vdW": -0.48, "spread": "0.17 eV (46%)"}, "vibrations": "estimated", "desorption": {"log10_rate_constant_per_second": {"r²SCAN+rVV10": ["at once", "at once", "at once"], "rev-vdW-DF2": ["at once", "at once", "at once"], "optB88-vdW": [12.1, 12.9, "at once"]}}}}, "Al₂O₃": {"note": "These take the layer as given, though r²SCAN+rVV10 doesn't show it to stay at 150 or 250 or 350 °C.", "not_searched": ["The clean face's reaction HfCl₄ → HfCl₃* + Cl* wasn't searched here."], "whole_molecule": {"held_by": "bonding of its Hf to an inhibitor's O, bonding of its Hf to an inhibitor's C and hydrogen bonding of its Cl to the face's H", "shortest_distances_Å": {"its Cl to the face's H": 2.24, "its Hf to an inhibitor's C": 2.75, "its Hf to an inhibitor's O": 2.14}, "height_of_its_Hf_above_the_undisturbed_layer's_highest_heavy_atom_Å": -0.9, "bader_charge_of_the_bound_molecule_e": -0.09, "binding_energy_eV": {"r²SCAN+rVV10": -0.97, "rev-vdW-DF2": -0.67, "optB88-vdW": -0.97, "HSE06-D3(BJ)": -1.02, "ωB97M-V": -1.18, "spread": "0.51 eV (53%)"}, "vibrations": "estimated", "desorption": {"log10_prefactor_per_second_at_250_C": 17.0, "log10_rate_constant_per_second": {"r²SCAN+rVV10": [6.4, 8.5, 9.8], "rev-vdW-DF2": [9.9, 11.3, 12.2], "optB88-vdW": [6.4, 8.5, 9.8], "HSE06-D3(BJ)": [5.8, 8.0, 9.4], "ωB97M-V": [3.9, 6.5, 8.2], "spread": [6.0, 4.8, 4.0]}}}, "other_reactions": [{"equation": "O–H* + HfCl₄ → O–HfCl₃* + HCl", "doubts": ["Some of these results are doubtful; see the notes after them."], "r²SCAN+rVV10": {"reaction_energy_with_the_by_product_in_the_gas_eV": -0.03}, "notes_on_the_results": {"doubts": ["Other bonds changed too, or an inhibitor was pushed up, and the energies include that."]}}]}}, "precursor_on_a_layer_with_one_molecule_missing": {"Cu(111)": {"note": "These take the layer as given, though r²SCAN+rVV10 doesn't show it to stay at 150 or 250 or 350 °C.", "cell": "1.48 nm², with 156 atoms in the slab and its layer, 2×2 k-points and a cutoff of 540 eV", "doubts": ["Some of these results are doubtful; see the notes after them."], "not_searched": ["No further reaction was searched, since in the learned potential the precursor reacts freely with the face itself."], "whole_molecule": {"held_by": "bonding of its Hf to an inhibitor's O, bonding of its Hf to the face's Cu and bonding of its Cl to the face's Cu", "shortest_distances_Å": {"its Cl to the face's Cu": 2.37, "its Hf to the face's Cu": 2.85, "its Hf to an inhibitor's O": 1.89}, "height_of_its_Hf_above_the_undisturbed_layer's_highest_heavy_atom_Å": -0.5, "bader_charge_of_the_bound_molecule_e": -0.17, "binding_energy_eV": {"r²SCAN+rVV10": -2.54, "rev-vdW-DF2": -2.11, "optB88-vdW": -2.31, "spread": "0.43 eV (17%)"}, "vibrations": "estimated", "desorption": {"log10_prefactor_per_second_at_250_C": 16.8, "log10_rate_constant_per_second": {"r²SCAN+rVV10": [-12.6, -7.0, -3.2], "rev-vdW-DF2": [-7.6, 0.3], "optB88-vdW": [-9.9, -4.8, -1.3]}}}, "fastest_reaction_by_r²SCAN+rVV10_at_250_C": {"equation": "HfCl₄ → HfCl₃* + Cl*", "doubts": ["Some of these results are doubtful; see the notes after them."], "sort": "scission of its Hf–Cl bond", "lengths_at_its_top_Å": {"Hf–Cl, parting": 3.41}, "reaction_energy_eV": {"r²SCAN+rVV10": -2.28, "rev-vdW-DF2": -1.78, "optB88-vdW": -1.95, "spread": "0.50 eV (22%)"}, "vibrations": "from the clean face and estimated", "log10_prefactor_per_second_at_250_C": 13.1, "notes_on_the_results": {"doubts": ["By r²SCAN+rVV10 at 250 °C its product mostly falls back, so its rate rests on the assumed further step, and would be higher if that is quicker, as when its parts move apart on the metal or one of them desorbs.", "The search moved inhibitors by up to 1.6 Å across the face, and the energies include that. No barrier to those moves was calculated, so the layer may block more than this shows."]}}, "notes_on_the_results": {"doubts": ["The search moved inhibitors by up to 1.5 Å across the face, and the energies include that. No barrier to those moves was calculated, so the layer may block more than this shows.", "Other bonds changed too, or an inhibitor was pushed up, and the energies include that."]}}, "Al₂O₃": {"note": "These take the layer as given, though r²SCAN+rVV10 doesn't show it to stay at 150 or 250 or 350 °C.", "not_searched": ["The clean face's reaction HfCl₄ → HfCl₃* + Cl* wasn't searched here."], "whole_molecule": {"held_by": "bonding of its Hf to an inhibitor's O", "shortest_distances_Å": {"its Hf to an inhibitor's O": 2.18}, "height_of_its_Hf_above_the_undisturbed_layer's_highest_heavy_atom_Å": 0.0, "bader_charge_of_the_bound_molecule_e": -0.09, "binding_energy_eV": {"r²SCAN+rVV10": -1.5, "rev-vdW-DF2": -1.27, "optB88-vdW": -1.55, "HSE06-D3(BJ)": -1.57, "ωB97M-V": -1.68, "spread": "0.41 eV (27%)"}, "vibrations": "estimated", "desorption": {"log10_prefactor_per_second_at_250_C": 17.7, "log10_rate_constant_per_second": {"r²SCAN+rVV10": [0.0, 3.4, 5.7], "rev-vdW-DF2": [2.8, 5.6, 7.6], "optB88-vdW": [-0.6, 5.3], "HSE06-D3(BJ)": [-0.8, 2.8, 5.2], "ωB97M-V": [-2.1, 1.7, 4.3]}}}, "fastest_reaction_by_r²SCAN+rVV10_at_250_C": {"equation": "O–H* + HfCl₄ → O–HfCl₃* + HCl", "sort": "exchange of its Cl with the face's O–H", "lengths_at_its_top_Å": {"O–H, parting": 1.77, "H–Cl, forming": 1.33, "Hf–O, forming": 2.07}, "reaction_energy_with_the_by_product_in_the_gas_eV": {"r²SCAN+rVV10": -0.85, "rev-vdW-DF2": -0.59, "optB88-vdW": -0.83, "HSE06-D3(BJ)": -0.99, "ωB97M-V": -1.1, "spread": "0.51 eV (60%)"}, "desorption_barrier_of_the_by_product_eV": "The products lie under 0.1 eV higher apart than where the path ended, which may be a strained state.", "vibrations": "calculated and from the clean face and estimated", "log10_prefactor_per_second_at_250_C": 13.1}}}, "comparison": {"about": "These are calculated steps on ideal slabs, and no forecast of whether or where a film grows, even where the methods agree. A rule that we built on such steps called 22 of 50 published cases of selective deposition rightly (44%), where always saying “no selectivity” gets 25. What follows comes from the same states as the rates above. The precursor's uptake is how often an empty site gains it for at least a second. Where the bound molecule stays that long, every collision is assumed to count, less any that a calculated saddle before that state turns back. Otherwise it's the collisions times the chance of its likeliest reaction that leaves its central atom there. It has a range where a product can fall back or carry that atom off, or where the whole molecule, if it ignored its neighbours, would fill most sites but leaves within a second, as the further step that uses that state up takes a second or no time. Where r²SCAN+rVV10 has a by-product leave within that second, its calculated exit is the further step, and gives no range. By our own criterion the inhibitor stays where a lone molecule takes the layer's form within 100 s at 100 Pa, and then can't return to the gas within a second. A form that loses an H to a metal, or an acidic one to a bare metallic nitride's N or a metal's adsorbed O (whose hop to the metal is assumed), stays instead unless it's over 0.2 eV uphill in free energy, with that H adsorbed or gone as H₂ at 0.1 Pa, and always where we lack the H's energy. The layer is then taken to be complete, unless heat removes one of its molecules, or takes one over the top of a scission on a metal (other than a β hydrogen's), within a second, which may only thin it, and the precursor then has no rate. Nor has it where a form that wouldn't last crosses such a top, or loses one of two fragments other than H, sooner than it returns to the gas. Otherwise, where no form stays the surface is taken to be clean, though a few molecules may still break there, and where only another form does, whose layer wasn't calculated, the precursor has no rate. A layer is full by our own cut-off on what a further molecule gains, and a missing molecule's site is as it was before the inhibitor came. Further bonds, cross-links and reactions of a molecule's leftover ligands are left out, and only a few sorts of loss were searched. A form that has given off a by-product is assumed not to return, though on a hydroxylated oxide it might, by taking a neighbouring OH's proton.", "the_inhibitor's_fate": {"Cu(111)": {"r²SCAN+rVV10": ["reacts too slowly to stay", "thins or decomposes", "thins or decomposes"], "rev-vdW-DF2": ["reacts too slowly to stay", "doesn't stay", "doesn't stay"], "optB88-vdW": ["reacts too slowly to stay", "reacts too slowly to stay", "doesn't stay"]}, "Al₂O₃": {"r²SCAN+rVV10": ["is thinned by heat", "is thinned by heat", "is thinned by heat"], "rev-vdW-DF2": ["is thinned by heat", "is thinned by heat", "is thinned by heat"], "optB88-vdW": ["is thinned by heat", "is thinned by heat", "is thinned by heat"], "HSE06-D3(BJ)": ["is thinned by heat", "is thinned by heat", "is thinned by heat"], "ωB97M-V": ["is thinned by heat", "is thinned by heat", "is thinned by heat"]}}, "log10_of_the_precursor's_uptake_on_Cu(111)_over_that_on_Al₂O₃": {"without the inhibitor": {"r²SCAN+rVV10": ["-3.0 to 0.0", "-5.5 to 0.0", "-7.2 to 0.0"], "rev-vdW-DF2": ["-8.8 to 0.0", "-10.2 to 0.0", "-11.1 to -0.1"], "optB88-vdW": ["-8.1 to 0.0", "-9.6 to 0.0", "-10.6 to 0.0"], "spread": [5.8, 4.7, 3.9]}}, "at_250_C": {"the inhibitor": "By r²SCAN+rVV10, on Cu(111) the inhibitor thins or decomposes, and on Al₂O₃ it is thinned by heat. On Cu(111) the layer's form lasts only if the H that it loses is carried off. On Cu(111) heat removes a better-held molecule of the layer in about 10^-5 s (C₂H₅O* → C₂H₄O + H*, +1.2 eV). What that leaves can differ from the calculated gap. On Cu(111) H₂O removes a better-held molecule of the layer in about 10^-2 s (C₂H₅O* + H₂O → EtOH + OH*, +0.5 eV). What that leaves can differ from the calculated gap. On Al₂O₃ heat removes a better-held molecule of the layer in about 10^-9 s (C₂H₅O* + H* → EtOH, +0.9 eV), but that uses up the acidic H, and so only thins it. What that leaves can differ from the calculated gap. On Al₂O₃ H₂O removes a better-held molecule of the layer in about 10^-2 s (C₂H₅O* + H₂O → EtOH + OH*, +0.2 eV). What that leaves can differ from the calculated gap. By rev-vdW-DF2, on Cu(111) it doesn't stay. By optB88-vdW, on Cu(111) it reacts too slowly to stay.", "without the inhibitor": "By r²SCAN+rVV10, on Cu(111) the precursor is taken up by reacting (HfCl₄ → HfCl₃* + Cl*), at about 10^-1 s⁻¹, or at about 10^4 s⁻¹ if that product, which can fall back, is used up at once. On Al₂O₃ the precursor binds by 2.6 eV and stays, and is assumed to be taken up at every collision, which is an upper limit, as any barrier on its way in is left out. Its calculated uptake is left undecided between the two by all 3 methods."}}}